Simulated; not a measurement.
{"formula": "Y2Cu4AlGe3", "space_group": "P-4m2", "property": "relaxed structure and formation energy", "method": {"name": "r²SCAN", "program": "dft", "known_error": "On alloys and other crystals with few anions or none in our tests, it missed measured formation enthalpies by 0.05 eV per atom and volumes by 1.5% on average. Its competing phases and elements may have used any of our builds. Put on one zero, their energies agreed within 0.13 meV per atom in nine of ten, but about one magnetic run in fifty ended in another state."}, "notes": ["A learned potential took the relaxation's first steps, and DFT finished it. No distortion of lower symmetry was looked for, except any that an order of spins or orbitals brings, so the crystal may be unstable against one.", "The hull is built from a list of measured and predicted phases of these elements, in the same method. Most of those were relaxed by a learned potential and then loosely by DFT, which in a few left the potential's cell as it was.", "In our tests the cohesive energies of 22 transition metals missed by 0.4 eV per atom on average, and a compound carries its elements' errors in proportion.", "The states at the Fermi level are averaged over about 0.1 eV.", "A label such as Cu1 counts that element's sites, in the structure's order.", "The formation energy is relative to hcp Y (ferromagnetic in r²SCAN, unlike the real metal; the moments lower that metal by about 40 meV per Y atom), fcc Cu, fcc Al and diamond Ge.", "Our list of phases has no other structure of this formula, so none was compared."], "values": {"formation_energy_eV_per_atom": -0.553, "energy_above_hull_meV_per_atom": 16, "cohesive_energy_eV_per_atom": 4.46, "band_gap_eV": 0.0, "states_at_fermi_level_per_eV_per_atom": 0.3, "unenhanced_sommerfeld_coefficient_mJ_per_K2_per_mol_of_atoms": 0.71, "density_g_per_cm3": 6.77, "volume_Å3_per_atom": 16.6, "magnetic_order": "none", "dimensions_of_bonding": 3, "is_polar": false, "nearest_neighbours_Å": {"Cu–Ge": 2.36, "Cu–Al": 2.46, "Y–Ge": 3.04}, "neighbours": {"Y": "6 Ge (4 at 3.04 and 2 at 3.35 Å), 8 Cu (4 at 3.09 and 4 at 3.20 Å) and 2 Al at 3.35 Å [1 more Ge at 3.89 Å]", "Cu1 and Cu2": "4 Ge at 2.44 Å, 4 Cu at 2.83 Å and 4 Y at 3.20 Å", "Cu3": "3 Ge (1 at 2.36 and 2 at 2.46 Å), 2 Al at 2.46 Å and 4 Y at 3.09 Å", "Al": "4 Cu at 2.46 Å, 4 Ge at 2.83 Å and 4 Y at 3.35 Å [distorted cuboctahedron]", "Ge1": "4 Cu at 2.46 Å, 4 Al at 2.83 Å and 4 Y at 3.35 Å [distorted cuboctahedron]", "Ge2": "5 Cu (1 at 2.36 and 4 at 2.44 Å) and 4 Y at 3.04 Å"}, "shortest_distances_of_other_pairs_Å": {"Ge–Ge": 3.97}, "lowest_mixture_of_other_formulas": [{"formula": "YCu2Ge2", "space_group": "I4/mmm", "share_of_atoms": 0.405, "formation_energy_eV_per_atom": -0.552, "structure_is_from": "the Materials Project"}, {"formula": "Y3Cu4Ge4", "space_group": "Immm", "share_of_atoms": 0.36, "formation_energy_eV_per_atom": -0.689, "structure_is_from": "the Materials Project"}, {"formula": "YCu6Al5", "space_group": "Fddd", "share_of_atoms": 0.207, "formation_energy_eV_per_atom": -0.411, "structure_is_by_analogy": true}, {"formula": "YCuAl4Ge2", "space_group": "R-3m", "share_of_atoms": 0.028, "formation_energy_eV_per_atom": -0.418, "structure_is_by_analogy": true}], "energy_above_that_mixture_meV_per_atom": 16}, "structure": {"cell": {"a": 4, "c": 10.376}, "sites": [["Y", "2g", 0, 0.5, 0.2412], ["Cu", "1a", 0, 0, 0], ["Cu", "1b", 0.5, 0.5, 0], ["Cu", "2g", 0, 0.5, 0.6384], ["Al", "1c", 0.5, 0.5, 0.5], ["Ge", "1d", 0, 0, 0.5], ["Ge", "2g", 0, 0.5, 0.8661]], "relaxed_in": "r²SCAN", "before_relaxation": {"source": "a calculated one from the Alexandria database", "space_group": "P-4m2", "cell": {"a": 4.063, "c": 10.317}, "sites": [["Y", "2g", 0, 0.5, 0.2406], ["Cu", "1a", 0, 0, 0], ["Cu", "1b", 0.5, 0.5, 0], ["Cu", "2g", 0, 0.5, 0.637], ["Al", "1c", 0.5, 0.5, 0.5], ["Ge", "1d", 0, 0, 0.5], ["Ge", "2g", 0, 0.5, 0.8667]]}}, "notes_on_the_results": {"notes": ["No lower state came from starting with parallel or opposed spins."]}, "run_times": {"relaxation_and_ground_state": ["The learned potential PET-MAD, first guess at the structure, which DFT may not use (10 atoms): 9 s on 4 vCPUs (AMD EPYC).", "r²SCAN single point, 11 runs: from 9 s (10 atoms, 196 k-points, light settings) to 53 s (20 atoms, 98 k-points, spin-polarised, light settings) on 4 vCPUs (AMD EPYC), summing to 4.0 min.", "r²SCAN single point, 2 runs (20 atoms, spin-polarised, light settings): 20 s (100 k-points) and 28 s (128 k-points) on 16 vCPUs (AMD EPYC).", "r²SCAN relaxation (10 atoms, 256 k-points, 5 steps): 11 s on 16 vCPUs (AMD EPYC).", "r²SCAN single point with band energies (10 atoms, 256 k-points, bands at 148 k-points): 14 s on 16 vCPUs (AMD EPYC).", "Together these used 36 vCPU-minutes."]}}